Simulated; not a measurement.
{"formula": "CaLa2ScTe4", "space_group": "P2/m", "property": "Bader charges", "method": {"name": "r²SCAN+rVV10, with Bader's analysis of the density", "program": "our DFT code", "known_error": "In our tests on over 100 crystals, our DFT code's and VASP's mean charges of an element differed by 0.01 e in the median, and by about 0.3 e at most, in perchlorates, where our DFT code's match a calculation with all the electrons."}, "notes": ["A Bader charge is not an oxidation state: in a salt it's usually smaller, and in an alloy it also counts how the atoms share the space.", "Our own script averages the atoms' charges, and gives any maximum of the density on a bond between two like atoms of a non-metal or metalloid to those atoms.", "Electrons between the atoms, as in an electride, count as an atom's unless the density has a maximum there.", "The values leave out spin–orbit coupling."], "structure": {"cell": {"a": 7.646, "b": 4.403, "c": 7.758, "beta": 109.15}, "sites": [["Ca", "1a", 0, 0, 0], ["La", "1f", 0, 0.5, 0.5], ["La", "1g", 0.5, 0, 0.5], ["Sc", "1e", 0.5, 0.5, 0], ["Te", "2m", 0.2659, 0, 0.7749], ["Te", "2n", 0.2515, 0.5, 0.2304]], "relaxed_in": "r²SCAN+rVV10", "starting_structure": "a calculated one from the Alexandria database"}, "values": {"mean_charges_e": {"Ca": 1.4, "La": 1.48, "Sc": 1.56, "Te": -1.48}, "mean_basin_volumes_Å3": {"Ca": 14.1, "La": 24.9, "Sc": 13.3, "Te": 42.4}}, "ground_state": {"method": "r²SCAN+rVV10", "program": "our DFT code", "energy_above_hull_meV_per_atom": 63, "magnetic_order": "none"}, "run_times": {"this_property": ["Our DFT code, r²SCAN+rVV10 single point with Bader charges (8 atoms, 384 k-points): 17 s on 16 vCPUs (AMD EPYC)."]}}